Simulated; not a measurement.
{"formula": "HfPd5Al", "space_group": "P4/mmm", "property": "relaxed structure and formation energy", "method": {"name": "r²SCAN", "program": "dft", "known_error": "On alloys and other crystals with few anions or none in our tests, it missed measured formation enthalpies by 0.05 eV per atom and volumes by 1.5% on average. Its competing phases and elements may have used any of our builds. Put on one zero, their energies agreed within 0.13 meV per atom in nine of ten, but about one magnetic run in fifty ended in another state."}, "notes": ["A learned potential took the relaxation's first steps, and DFT finished it. No distortion of lower symmetry was looked for, except any that an order of spins or orbitals brings, so the crystal may be unstable against one.", "The values with spin–orbit coupling rest on a further run, with no atom moved. All the others leave it out.", "The hull is built from a list of measured and predicted phases of these elements, in the same method. Most of those were relaxed by a learned potential and then loosely by DFT, which in a few left the potential's cell as it was.", "In our tests the cohesive energies of 22 transition metals missed by 0.4 eV per atom on average, and a compound carries its elements' errors in proportion.", "The states at the Fermi level are averaged over about 0.1 eV.", "A label such as Pd1 counts that element's sites, in the structure's order.", "The formation energy is relative to hcp Hf, fcc Pd (ferromagnetic in r²SCAN, unlike the real metal; the moments lower that metal by about 10 meV per Pd atom) and fcc Al.", "Our list of phases has no other structure of this formula, so none was compared."], "structure": {"cell": {"a": 4.013, "c": 6.911}, "sites": [["Hf", "1a", 0, 0, 0], ["Pd", "1c", 0.5, 0.5, 0], ["Pd", "4i", 0, 0.5, 0.2839], ["Al", "1d", 0.5, 0.5, 0.5]], "relaxed_in": "r²SCAN", "before_relaxation": {"source": "a calculated one from the Alexandria database", "space_group": "P4/mmm", "cell": {"a": 4.043, "c": 6.99}, "sites": [["Hf", "1a", 0, 0, 0], ["Pd", "1c", 0.5, 0.5, 0], ["Pd", "4i", 0, 0.5, 0.2831], ["Al", "1d", 0.5, 0.5, 0.5]]}}, "values": {"formation_energy_eV_per_atom": -0.816, "energy_above_hull_meV_per_atom": 43, "cohesive_energy_eV_per_atom": 5.17, "band_gap_eV": 0.0, "states_at_fermi_level_per_eV_per_atom": 0.17, "unenhanced_sommerfeld_coefficient_mJ_per_K2_per_mol_of_atoms": 0.41, "density_g_per_cm3": 11.01, "volume_Å3_per_atom": 15.9, "magnetic_order": "none", "formation_energy_with_spin_orbit_eV_per_atom": -0.813, "band_gap_with_spin_orbit_eV": 0.0, "states_at_fermi_level_with_spin_orbit_per_eV_per_atom": 0.18, "dimensions_of_bonding": 3, "is_polar": false, "nearest_neighbours_Å": {"Pd–Al": 2.5, "Hf–Pd": 2.81, "Pd–Pd": 2.81}, "neighbours": {"Hf": "12 Pd (8 at 2.81 and 4 at 2.84 Å) [cuboctahedron]", "Pd1": "8 Pd at 2.81 Å and 4 Hf at 2.84 Å [cuboctahedron]", "Pd2": "2 Al at 2.50 Å (107° apart), 2 Hf at 2.81 Å and 7 Pd (2 at 2.81, 4 at 2.84 and 1 at 2.99 Å)", "Al": "8 Pd at 2.50 Å [cube]"}, "lowest_mixture_of_other_formulas": [{"formula": "HfPd3", "space_group": "P6_3/mmc", "share_of_atoms": 0.571, "formation_energy_eV_per_atom": -0.881, "structure_is_from": "the Materials Project"}, {"formula": "Pd2Al", "space_group": "Pnma", "share_of_atoms": 0.429, "formation_energy_eV_per_atom": -0.828, "structure_is_from": "the Materials Project"}], "energy_above_that_mixture_meV_per_atom": 43}, "notes_on_the_results": {"notes": ["No lower state came from starting with parallel spins."]}, "run_times": {"relaxation_and_ground_state": ["The learned potential PET-MAD, first guess at the structure, which DFT may not use (7 atoms): 17 s on 4 vCPUs (AMD EPYC).", "r²SCAN single point, 5 runs (7 atoms): from 7 s (294 k-points, light settings) to 11 s (720 k-points) on 4 vCPUs (AMD EPYC), summing to 45 s.", "r²SCAN relaxation (7 atoms, 384 k-points, 6 steps): 17 s on 4 vCPUs (AMD EPYC).", "r²SCAN relaxation (7 atoms, 720 k-points, 4 steps): 9 s on 16 vCPUs (AMD EPYC).", "r²SCAN single point with band energies (7 atoms, 384 k-points, bands at 193 k-points): 19 s on 4 vCPUs (AMD EPYC).", "r²SCAN single point with density of states (7 atoms, 245 k-points, 1,960-point k-mesh for the density of states): 13 s on 4 vCPUs (AMD EPYC).", "r²SCAN+SOC single point with density of states (7 atoms, 245 k-points, 1,960-point k-mesh for the density of states): 22 s on 16 vCPUs (AMD EPYC).", "Together these used 16 vCPU-minutes."]}}